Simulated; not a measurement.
{"formula": "MgAg3Zn4", "space_group": "Immm", "property": "surface energy and work function", "of": {"face": "(0 1 1)", "termination": "half a plane of Ag, with Zn at 0.52 Å beneath it as cut"}, "method": {"name": "r²SCAN on a slab", "program": "dft"}, "notes": ["The cut leaves half of one plane on each side, and a face that ends in a whole plane can have very different values.", "The cut breaks 24.7 Ag–Zn (2.76 to 2.89 Å), 12.3 Zn–Zn (2.74 to 2.80 Å), 6.2 Ag–Ag (2.91 Å), 6.2 Mg–Ag (2.80 Å) and 6.2 Mg–Zn (2.92 Å) bonds per nm², for the two new faces together.", "The slab is bare and stoichiometric. A learned potential (PET-OMat) chose its cut and starting positions, from which r²SCAN relaxed it."], "caution": "Some of these results are doubtful; see the notes after them.", "structure": {"cell": {"a": 3.931, "b": 4.001, "c": 16.019}, "sites": [["Mg", "2a", 0, 0, 0], ["Ag", "2c", 0.5, 0.5, 0], ["Ag", "4j", 0.5, 0, 0.1316], ["Zn", "4i", 0, 0, 0.2494], ["Zn", "4j", 0.5, 0, 0.3674]], "relaxed_in": "r²SCAN", "starting_structure": "a calculated one from the Alexandria database", "slab": {"atoms": 48, "thickness_A": 11.6, "surface_cell": {"a": 7.86, "b": 8.49, "gamma": 76.6}}}, "values": {"surface_energy_J_per_m2": null, "work_function_eV": null}, "ground_state": {"method": "r²SCAN", "program": "dft", "energy_above_hull_meV_per_atom": 35, "magnetic_order": "none"}, "notes_on_the_results": {"notes": ["More than 3.5 Å below the face, neighbouring atoms move 0.5 Å against each other as the slab relaxes, so it may no longer be a piece of this crystal. So its figures are unreliable, and none is given as a value."], "on_the_method": {"known_error": "None applies, since it gives no value."}}, "run_times": {"this_property": ["The learned potential PET-OMat, first guess at the structure, which DFT may not use (8 atoms): 9 s on 4 vCPUs (Intel Xeon).", "The learned potential PET-OMat, screening and relaxations of candidate slabs, 3 runs (at most 112 atoms): from 50 s (1 face) to 3.6 min (14 faces) on 16 vCPUs (AMD EPYC), summing to 5.3 min.", "r²SCAN relaxation in a fixed cell, 6 runs (cell with vacuum): from 31 s (16 atoms, 90 k-points, 4 steps) to 89 s (48 atoms, 25 k-points, 4 steps) on 16 vCPUs, summing to 5.5 min.", "r²SCAN single point, 11 runs: from 15 s (16 atoms, 196 k-points, cell with vacuum) to 5.0 min (48 atoms, 49 k-points, cell with vacuum) on 16 vCPUs, summing to 12 min.", "Together these used 6.2 vCPU-hours.", "These runs were for 6 cuts of its faces together."]}}